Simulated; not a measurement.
{"formula": "KNaSmNbO5", "space_group": "P4/nmm", "property": "lattice thermal conductivity", "of": {"temperature_K": 600}, "method": {"name": "the phonons' Boltzmann equation with three-phonon, four-phonon and isotope scattering, and wave-like tunnelling between branches, on forces from r²SCAN", "program": "Our DFT code, phono3py 4.13 and FourPhonon 1.3, with our own scripts for the force constants", "known_error": "In our tests near 300 K, some in PBEsol, crystals that were too anharmonic for this method or had imaginary modes came out at 0.3 to 4 times the measured value."}, "notes": ["The crystal is taken as perfectly ordered, and any mixing of its elements on one kind of site, as in a solid solution, would usually lower the conductivity, and greatly if their masses differ widely.", "An element's sites are numbered in the order in which the structure lists them.", "Wavevectors q are in the reciprocal axes of the conventional cell.", "Our tests of these vibrations against measurement had no crystal with a partly filled 4f shell in the core.", "The remaining notes are on the crystal's structure and ground state.", "Sm is calculated as trivalent, with its 4f electrons held in the core, so their moment and levels are left out. Its PAW file is pslibrary's, regenerated with an added f projector that was set by agreement with VASP.", "Sm's empty 4f level may really lie below the conduction band, and narrow the gap.", "The gap in r²SCAN is usually too narrow, unless a real 4f level lies inside it."], "caution": "Some of these results are doubtful; see the notes after them.", "values": {"conductivity_W_per_m_K": null}, "structure": {"origin_choice": 2, "cell": {"a": 5.685, "c": 8.23}, "sites": [["K", "2a", 0.75, 0.25, 0], ["Na", "2c", 0.25, 0.25, 0.2413], ["Sm", "2b", 0.75, 0.25, 0.5], ["Nb", "2c", 0.25, 0.25, 0.7414], ["O", "2c", 0.25, 0.25, 0.9651], ["O", "8j", 0.0186, 0.0186, 0.6692]], "relaxed_in": "r²SCAN", "starting_structure": "a calculated one from the Materials Project"}, "ground_state": {"method": "r²SCAN", "program": "our DFT code", "energy_above_hull_meV_per_atom": 0, "magnetic_order_without_4f_moments": "none"}, "notes_on_the_results": {"notes": ["The conductivity isn't settled, since at 600 K the calculated widths of its phonons are on average 10.8% of their frequencies, and we trust this perturbation theory only up to 8%. The fitted force constants give no imaginary phonon.", "The solution itself came to 1.66 W/(m K), as a mean over directions. That and the figures below may be far off, and count as no values. In our tests, crystals that were too anharmonic mostly came out at 0.4 to 0.9 times their measured conductivities, but CuI at 4 times. The force constants were fitted to the forces in 66 randomly displaced supercells, with Born charges found by perturbation theory in our DFT code with r²SCAN.", "By direction, the solution came to 1.82 W/(m K) in the plane of a and b, and 1.33 along c.", "The heat capacity is 2.63 MJ/(m³ K). In displacements as large as classical thermal motion's, the cubic forces are 22% of the harmonic ones. The strongest bonds set that figure, which says little of a loosely held atom. Over all the modes, most of which carry little heat, the phonons' widths are on average 10.8% of their frequencies. Four-phonon collisions make 21% of the scattering of those that carry the heat.", "Half of the heat is carried by phonons below 50 cm⁻¹, and nine tenths below 432, in a spectrum that reaches 843. Half is carried by free paths of over 11 nm, in modes that hold 0.46% of the heat capacity. Half is carried by phonons that are faster than 2.5 km/s, and half by those that live longer than 4.1 ps. These medians follow whichever modes still carry the heat, so more scattering can raise them.", "By frequency, in steps of 100 cm⁻¹ from zero, the shares of the heat are 73, 7, 5, 5, 2 and 4%, with 5% above 600. By branch, counted from the lowest at each wavevector, the first 6 carry 20, 22, 22, 2, 4 and 2%, and the other 48 together 27%.", "These are the 8 modes with the largest shares of the heat on this mesh of 405 wavevectors, each with its number of equivalent wavevectors, its frequency, speed and lifetime, and their joint share: branch 3 at q = (1/9, 0, 0), ×4, 41 cm⁻¹, 6.1 km/s, 8.8 ps, 7.4%; branch 2 at q = (1/9, 0, 0), ×4, 17 cm⁻¹, 2.6 km/s, 33 ps, 5.2%; branch 3 at q = (1/9, 0, 1/5), ×8, 52 cm⁻¹, 4.7 km/s, 4.2 ps, 4.3%; branch 1 at q = (1/9, 0, 1/5), ×8, 26 cm⁻¹, 2.5 km/s, 12 ps, 3.5%; branch 3 at q = (1/9, 1/9, 0), ×4, 50 cm⁻¹, 5.2 km/s, 5.7 ps, 3.2%; branch 2 at q = (1/9, 0, 1/5), ×8, 33 cm⁻¹, 2.9 km/s, 8.4 ps, 3.2%; branch 1 at q = (1/9, 0, 0), ×4, 17 cm⁻¹, 2.5 km/s, 21 ps, 3.1%; branch 2 at q = (1/9, 1/9, 1/5), ×8, 41 cm⁻¹, 3.4 km/s, 6.8 ps, 3.0%. The modes nearest Γ also stand for the longer waves that the mesh misses, so their shares, and those of the lowest frequencies, depend on the mesh. The four-phonon rates are sampled at random, so the lifetime and share of a mode that is scattered mostly that way can be far off.", "It would be 24% higher without four-phonon scattering, the same with one isotope of each element, and the same by relaxation times. Tunnelling between modes gives 34% of it, or 0.56 W/(m K), which is left out of the shares of the heat above. Our own correction for the longest sound waves, which phono3py's mesh samples poorly, gives 11% of the conductivity. In grains of 100 nm, whose walls scatter every phonon, it is 1.46 W/(m K), or 88% as much. That includes 0.56 W/(m K) of tunnelling, which was calculated again with the walls' scattering added to the modes' widths. Of the heat in those grains, tunnelling aside, half is carried below 52 cm⁻¹ and nine tenths below 523, and the lowest three branches carry 57%. With tunnelling, the conductivity within such a grain is 1.61 W/(m K) along a, 1.61 along b and 1.16 along c. Tunnelling isn't calculated again for the mean values without four-phonon scattering and with one isotope of each element, but is held at 0.56 W/(m K).", "By the fitted force constants, the lowest optical mode at Γ is 66 cm⁻¹, moving the atoms mostly along c, with 90% of its kinetic energy on K and 10% on Sm; and the lowest mode of the waves that double the cell, at M, is 24 cm⁻¹, moving the atoms mostly along c, with 66% of its kinetic energy on K and 19% on O (14% on O2). Under 40 cm⁻¹ the fit can be off by tens of cm⁻¹, and can hide a weak instability. A mode can be low because its atoms are heavy, so these shares needn't show which atom is held most loosely.", "At 600 K its phonons are strongly damped. Heat then also shifts their frequencies, which is left out, and can change the value by a third or more. The 4f levels of Sm, which scatter phonons and hold heat in a real crystal, are left out.", "A separate calculation of its harmonic spectrum, by frozen waves, found no imaginary mode at its own wavevectors."]}, "run_times": {"this_property": ["Drawing of randomly displaced supercells: 1 s on 4 vCPUs (AMD EPYC).", "Our DFT code, r²SCAN single point, 62 runs: from 10 s (72 atoms, 4 k-points) to 40 s (90 atoms, 9 k-points) on 16 vCPUs, summing to 18 min.", "Our DFT code, r²SCAN single point, 8 runs (54 atoms, 6 k-points): 23 to 32 s each on 4 vCPUs (AMD EPYC), summing to 3.5 min.", "Our DFT code, r²SCAN DFPT permittivity and Born charges with their ground state (18 atoms, 36 k-points): 77 s on 16 vCPUs (AMD EPYC).", "phono3py and FourPhonon, phonon Boltzmann transport with three-phonon scattering and randomly sampled four-phonon processes, after a fit of force constants to given forces (18 atoms, 405 three-phonon q-points): 2.7 min on 16 vCPUs (AMD EPYC).", "Together these used 6.1 vCPU-hours."]}}